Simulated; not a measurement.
{"formula": "Ca3Pd2Ge2", "space_group": "Pbcm", "property": "orbital make-up of the electronic states", "method": {"name": "r²SCAN, with Löwdin's projections of the states", "program": "our DFT code", "known_error": "In our tests on 61 crystals, our DFT code and VASP agreed within 0.05 eV on a centre and 1 point on a share nine times in ten, but another choice of orbitals often changes a share by 10 to 60% of itself, and typically moves a centre by 0.1 eV, or by 0.3 for an early metal's d and 0.7 for a metal's p."}, "notes": ["Our DFT code projects the states on free atoms' orbitals, made orthogonal by Löwdin's method, and our own script averages over energy, so counts and shares are approximate.", "A shell's centre is the mean energy of the middle 80% of its filled states, over all its element's atoms, and its marks are the means around their 10% and 90% points. Its count includes its share of the bonds, so a formally empty shell has one too.", "Energies are from the Fermi level, and states are counted down to −12 eV, or −17 for Ge 4s and Ge 4p. A shell may have gaps between its marks, so its centre is a mean and needn't be a level. Weight in a distant band can pull a mark far out, and the centre too.", "Densities of states are of both spins, and are converged to about 5%, except beside narrow peaks and in dips. Those at the Fermi level are averaged over about 0.1 eV, so beside a steep edge they take in its tail.", "The rest of the states lies in shells that aren't named, such as most elements' outer s, or in no orbital, as between the atoms. Most metals' empty p shells aren't projected on, so their neighbours' counts and shares take in part of that weight.", "The empty d shell of Ca is projected on for the shares, and not for the counts.", "The d shell of Ca is wide enough to take in part of the neighbours' states, so its weight at the Fermi level can be too high."], "values": {"filled_shells": {"Pd 4d": {"electrons_per_atom": 9.5, "centre_eV": -3.44, "lower_mark_eV": -4.5, "upper_mark_eV": -2.3}, "Ge 4s": {"electrons_per_atom": 1.6, "centre_eV": -8.53, "lower_mark_eV": -9.4, "upper_mark_eV": -4.1}, "Ge 4p": {"electrons_per_atom": 3.7, "centre_eV": -2.27, "lower_mark_eV": -4.6, "upper_mark_eV": -0.5}}, "states_at_the_fermi_level_per_eV_per_atom": 0.33, "mean_states_per_eV_per_atom_in_ranges_from_the_fermi_level": {"−1.5 to 0 eV": 0.46, "−0.3 to 0 eV": 0.43, "0 to 0.3 eV": 0.31, "0 to 1.5 eV": 0.46}, "shares_at_the_fermi_level_percent": {"Ge 4p": 41, "Ca 3d": 28, "Pd 4d": 18, "Ge 4s": 2, "the rest": 11}, "states_at_the_fermi_level_per_eV_per_atom_of_its_element": {"Ca 3d": 0.21, "Pd 4d": 0.21, "Ge 4s": 0.024, "Ge 4p": 0.47}}, "structure": {"cell": {"a": 5.617, "b": 8.154, "c": 13.493}, "sites": [["Ca", "4d", 0.1474, 0.2463, 0.25], ["Ca", "8e", 0.3638, 0.6133, 0.6043], ["Pd", "8e", 0.1233, 0.5307, 0.0885], ["Ge", "4c", 0.1305, 0.25, 0], ["Ge", "4d", 0.3432, 0.5954, 0.25]], "relaxed_in": "r²SCAN", "starting_structure": "a calculated one from the Alexandria database"}, "ground_state": {"method": "r²SCAN", "program": "our DFT code", "energy_above_hull_meV_per_atom": 0, "magnetic_order": "none"}, "notes_on_the_results": {"notes": ["Within 1.5 eV of the Fermi level the density of states, per eV and atom and averaged over about 0.1 eV, is highest (0.71) at the upper end of that range. Within 1.5 eV of the Fermi level it is lowest (0.25) at −0.40 eV."]}, "run_times": {"this_property": ["Our DFT code, r²SCAN single point with density of states, 2 runs (28 atoms, 105 k-points, 480-point k-mesh for the density of states): 69 s to 3.5 min each on 16 vCPUs.", "Of these, the runs added for the analysis of the shells (methods run: r²SCAN) used 18 vCPU-minutes.", "Of these, the runs added for the analysis of the Fermi level (methods run: r²SCAN) used 56 vCPU-minutes.", "A calculation may also rest on runs that weren't added for it."]}}